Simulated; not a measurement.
{"formula": "Ni3AuN", "space_group": "Pm-3m", "property": "orbital make-up of the electronic states", "method": {"name": "r²SCAN, with Löwdin's projections of the states", "program": "our DFT code", "known_error": "In our tests on 61 crystals, our DFT code and VASP agreed within 0.05 eV on a centre and 1 point on a share nine times in ten, but another choice of orbitals often changes a share by 10 to 60% of itself, and typically moves a centre by 0.1 eV, or by 0.3 for an early metal's d and 0.7 for a metal's p."}, "notes": ["Our DFT code projects the states on free atoms' orbitals, made orthogonal by Löwdin's method, and our own script averages over energy, so counts and shares are approximate.", "A shell's centre is the mean energy of the middle 80% of its filled states, over all its element's atoms, and its marks are the means around their 10% and 90% points. Its count includes its share of the bonds, so a formally empty shell has one too.", "What a shell has below the lowest energy that is counted, as in the 2s bands of N, O and F, is left out, so its count can be short.", "Energies are from the Fermi level, and states are counted down to −12 eV. A shell may have gaps between its marks, so its centre is a mean and needn't be a level. Weight in a distant band can pull a mark far out, and the centre too.", "Densities of states are of both spins, and are converged to about 5%, except beside narrow peaks and in dips. Those at the Fermi level are averaged over about 0.1 eV, so beside a steep edge they take in its tail.", "The rest of the states lies in shells that aren't named, such as most elements' outer s, or in no orbital, as between the atoms. Most metals' empty p shells aren't projected on, so their neighbours' counts and shares take in part of that weight.", "These states are calculated without spin–orbit coupling, which would split Au 5d."], "caution": "The crystal's structure or ground state is in some doubt; see the notes after the results.", "structure": {"cell": {"a": 3.801}, "sites": [["Ni", "3c", 0, 0.5, 0.5], ["Au", "1a", 0, 0, 0], ["N", "1b", 0.5, 0.5, 0.5]], "relaxed_in": "r²SCAN", "starting_structure": "a calculated one, made by putting other elements into a structure from the Materials Project or the Crystallography Open Database and relaxing it with the learned potential PET-OMat"}, "values": {"filled_shells": {"Ni 3d": {"electrons_per_atom": 8.7, "centre_eV": -1.67, "lower_mark_eV": -4.5, "upper_mark_eV": -0.4}, "Au 5d": {"electrons_per_atom": 9.8, "centre_eV": -4.47, "lower_mark_eV": -5.7, "upper_mark_eV": -1.8}, "N 2p": {"electrons_per_atom": 4.3, "centre_eV": -6.4, "lower_mark_eV": -8.0, "upper_mark_eV": -2.6}}, "states_at_the_fermi_level_per_eV_per_atom": 0.77, "mean_states_per_eV_per_atom_in_ranges_from_the_fermi_level": {"−1.5 to 0 eV": 1.97, "−0.3 to 0 eV": 1.11, "0 to 0.3 eV": 0.7, "0 to 1.5 eV": 0.31}, "shares_at_the_fermi_level_percent": {"Ni 3d": 78, "N 2p": 12, "Au 5d": 2, "the rest": 8}, "states_at_the_fermi_level_per_eV_per_atom_of_its_element": {"Ni 3d": 0.99, "Au 5d": 0.095, "N 2p": 0.45}}, "ground_state": {"method": "r²SCAN", "program": "our DFT code", "energy_above_hull_meV_per_atom": 0, "magnetic_order": "ferromagnetic"}, "notes_on_the_results": {"notes": ["Within 1.5 eV of the Fermi level the density of states, per eV and atom and averaged over about 0.1 eV, is highest (2.35) at −0.40 eV. It stays above half of that from −2.73 to −0.18 eV, which reaches beyond those 1.5 eV. Within 1.5 eV of the Fermi level it is lowest (0.14) at +1.30 eV.", "The remaining notes are on the crystal's structure and ground state.", "DFT often gives a metal weak moments that the real one lacks, so this one's may not be real."]}, "run_times": {"this_property": ["Our DFT code, r²SCAN single point with density of states (5 atoms, 9×9×9 k-mesh, 17×17×17 k-mesh for the density of states, spin-polarised): 25 s on 4 vCPUs (AMD EPYC)."]}}